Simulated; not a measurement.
{"material": "amorphous SiO₂/largely crystalline HfO₂ with an oxide layer of Tc, at 10.9×10¹⁴ cations/cm²", "family": "thinner and thicker dipole layers between amorphous silica and largely crystalline hafnia", "design": {"dopant": "Tc", "codopant": null, "share": 50, "cations": 12}, "added_cations_1e14_per_cm2": {"Tc": 10.88}, "method": "Learned potentials made this structure. NEP89 quenched the two films, and PET-MAD relaxed them, and then, with every mass set to 25 u, melted the middle of the stack at 5000 K, held it at 3200 K for 4.5 ps, cooled it to 1400 K in 9 ps and then to 100 K, and relaxed it. r²SCAN at 500 eV (PAW, Γ point, dipole correction) then relaxed it for up to 12 steps, towards 0.12 eV/Å. Atoms tagged 0 stayed where the potentials put them, and those tagged 2 moved as one body. The undoped stacks' and crystalline oxides' values were calculated beforehand in the DFT code, with the same PAW files. A threshold shift is the vacuum step of a blank, which is the same stack with a layer of HfO₂, less this stack's. In trials with Tc alone, at eight cations a cell, no chain of bonds joined the silica to the hafnia in 8 of 11 cells. The shift of such a cell is that of two separate faces with the oxide between them, and not of a bonded gate stack. The blank's layer has as many cations as this one. What HSE06 adds to the blank is taken from a blank with eight. No cell was tested for whether bonds still join the silica to the hafnia.", "check_against_measurements": "At this dose the method failed its check. With La, Al and Y, mean shifts from the blank were 0.37 V off, where predicting no shift gives 0.29, though the three came out in the measured order. From the stack with no layer, which wasn't the check's zero, they were 0.20 V off. The measured values were interpolated or scaled from other doses, and the other elements and quantities are unchecked at this one. No measured shift was compared for Tc.", "limits": "There is no silicon channel, gate metal or fixed charge, and the layer was put at the interface by hand. The potentials have no explicit long-range electrostatics. PET-MAD's energies favour large dipoles more than r²SCAN's do, so it probably exaggerates differences between layers. The slab's free faces can set its gap. The melt's height is fixed by an assumed volume for each oxide, which the added thickness mostly repeats.", "note": "This is one small glass. Its step scatters from glass to glass by 0.6 to 1.2 V, depending on the layer, so only the mean of many is a prediction. A state's shares are as the DFT code divides it among the atoms, and another division would give other shares.", "zero_of_the_shifts": "The blank only adds HfO₂ to HfO₂, which should shift nothing, yet its vacuum step lies 0.41 ± 0.05 V from that of the stack with no layer, for an unknown cause. So the zero of these shifts is unsure by about that much, and those from the blank were mostly more negative than the measured ones.", "r2SCAN": {"vacuum_step_hafnia_less_silica_eV": -0.645, "slab_gap_eV": 0.817, "highest_filled_state_shares": {"O": 0.96, "Si": 0.0, "Hf": 0.04, "Tc": 0.0}, "lowest_empty_state_shares": {"O": 0.48, "Si": 0.0, "Hf": 0.03, "Tc": 0.49}, "threshold_shift_V": -0.422, "largest_force_left_eV_per_angstrom": 0.572, "dopants": {"Tc": {"effective_coordination_number": 3.85, "oxygen_bond_angstrom": 1.719, "share_of_its_oxygens_on_Si": 0.0, "share_of_its_oxygens_on_Hf": 0.32}}, "Si_O_Si_bridges": 48, "oxygens_on_one_Si": 0, "O_O_bonds": 0}, "structure_from_the_learned_potentials": {"cell_angstrom": [10.5, 10.5, 35.0], "elements": "O O Si O Si O Si O O O O Si O Si O O Si O O O O O O Si O O O O Si O O O Si Si Si O O Si O O Si O Si O O Si Si O O Si O Si Si O Si Si O O O O O O O O O O O Si O O Si Si Hf O O Hf O Hf Hf O O O O O O Hf O Hf O O O O O Hf Hf O Hf Hf O O Hf Hf O O Hf Hf Hf O O Hf O Hf O O O O O O Hf Hf O O O Hf O Hf O O O O O O O O O O O O Hf O O O Hf Hf O O O O O O O O Tc Tc O Tc O Tc O O O Tc Tc O O O O O O O Tc O O O O O O O O O O O O O Tc Tc O O Tc O O O O O O Tc O Tc", "tags": "111000110001001010101111110011110111101001001100010100001011100110110101222222112212222211212222122111211211212111222212121211211121111121121121111111111111111111111111111111111111111111111111111111", "positions_angstrom": [[7.039, 2.654, 10.226], [3.471, 5.568, 9.751], [0.6, 6.224, 10.727], [10.055, 2.446, 8.818], [4.059, 4.326, 5.868], [10.076, 6.903, 7.66], [3.427, 6.168, 11.25], [8.004, 1.348, 12.248], [9.13, 8.247, 5.781], [6.52, 6.773, 7.623], [8.006, 0.011, 5.713], [4.384, 8.843, 10.441], [5.602, 4.932, 5.802], [1.937, 6.441, 5.56], [1.172, 7.293, 9.616], [5.473, 0.71, 6.451], [6.36, 5.405, 11.74], [7.048, 4.171, 7.855], [7.276, 6.72, 12.048], [9.766, 10.467, 7.566], [8.956, 0.368, 10.005], [5.603, 8.06, 9.77], [3.591, 9.54, 9.204], [3.037, 0.568, 9.183], [4.845, 3.46, 9.173], [9.845, 6.928, 11.459], [3.003, 5.303, 5.022], [2.064, 6.485, 7.186], [8.959, 0.168, 11.606], [6.914, 4.008, 12.414], [2.08, 3.39, 9.166], [4.746, 5.611, 12.053], [3.913, 1.186, 6.295], [8.389, 7.644, 11.264], [6.4, 3.833, 9.301], [4.789, 9.925, 11.59], [1.873, 5.879, 11.734], [9.46, 9.825, 6.076], [6.526, 5.213, 10.138], [7.665, 1.368, 7.908], [1.809, 9.397, 5.818], [8.087, 7.758, 9.652], [6.841, 5.403, 6.8], [6.835, 9.361, 7.827], [8.427, 9.153, 11.898], [0.574, 3.312, 9.778], [6.793, 7.977, 8.682], [0.389, 10.054, 5.292], [3.007, 0.001, 5.585], [4.226, 0.952, 11.7], [3.948, 2.685, 5.576], [3.451, 4.207, 8.893], [1.074, 7.456, 8.021], [0.328, 6.162, 5.255], [9.141, 1.09, 8.582], [9.542, 6.713, 6.133], [2.685, 1.022, 12.305], [3.537, 4.511, 7.349], [4.018, 1.393, 10.164], [5.39, 1.887, 12.32], [0.078, 4.841, 10.024], [3.166, 1.264, 7.74], [1.465, 8.93, 7.38], [7.282, 5.815, 21.31], [3.499, 7.774, 11.241], [2.218, 7.992, 5.056], [0.024, 0.275, 12.11], [6.868, 2.458, 11.85], [8.254, 5.712, 6.02], [1.582, 0.542, 9.925], [6.946, 0.243, 6.957], [1.272, 1.088, 11.456], [9.844, 8.773, 29.54], [2.84, 2.276, 27.972], [8.089, 4.68, 29.967], [8.092, 0.865, 28.452], [9.838, 2.278, 27.969], [4.591, 0.865, 28.455], [6.022, 7.919, 25.867], [8.507, 6.718, 23.625], [2.84, 7.523, 27.955], [1.092, 9.917, 29.972], [4.535, 1.887, 22.444], [8.095, 9.922, 29.973], [9.842, 4.996, 28.152], [6.342, 8.774, 29.544], [6.34, 10.25, 28.163], [1.093, 6.111, 28.435], [6.984, 9.566, 23.022], [1.372, 4.303, 21.988], [4.588, 9.921, 29.978], [6.837, 4.678, 23.936], [9.847, 7.524, 27.952], [2.842, 3.529, 29.553], [6.341, 3.532, 29.548], [8.089, 2.236, 29.924], [2.96, 2.498, 25.741], [9.84, 3.53, 29.551], [9.843, 10.25, 28.157], [8.791, 8.129, 21.278], [10.359, 8.073, 22.61], [4.593, 5.31, 24.406], [4.593, 2.234, 29.928], [2.39, 0.01, 20.344], [2.782, 8.674, 21.298], [1.092, 0.864, 28.451], [9.885, 2.61, 25.924], [10.065, 0.005, 20.55], [1.091, 7.475, 29.911], [8.165, 10.45, 24.551], [1.092, 4.674, 29.969], [7.053, 7.676, 22.374], [4.689, 6.286, 26.273], [2.971, 4.071, 24.283], [6.342, 4.997, 28.147], [8.094, 7.481, 29.906], [6.337, 2.276, 27.968], [2.843, 4.994, 28.155], [1.383, 5.267, 24.579], [8.092, 6.114, 28.433], [6.478, 3.937, 17.184], [4.593, 4.678, 29.969], [7.629, 9.003, 25.696], [2.841, 8.772, 29.543], [9.781, 4.51, 24.427], [2.78, 7.827, 25.898], [1.087, 2.231, 29.925], [1.451, 9.117, 25.498], [7.259, 2.686, 14.87], [8.049, 1.112, 26.304], [6.344, 7.527, 27.954], [1.324, 6.291, 26.27], [1.014, 1.499, 22.359], [9.753, 9.454, 23.864], [5.859, 9.564, 18.464], [1.605, 9.232, 22.763], [4.595, 7.48, 29.906], [2.967, 6.65, 21.34], [6.278, 2.269, 25.902], [2.841, 10.248, 28.159], [2.395, 4.467, 14.854], [4.61, 1.259, 26.38], [4.592, 6.113, 28.434], [1.042, 0.189, 24.428], [3.018, 6.614, 24.267], [4.441, 8.967, 25.811], [0.722, 2.605, 11.236], [4.577, 2.174, 15.782], [3.923, 10.042, 14.45], [5.43, 4.742, 14.826], [1.003, 1.159, 26.311], [9.324, 6.869, 18.905], [5.968, 3.392, 15.685], [4.556, 8.512, 14.776], [4.715, 8.348, 16.447], [2.158, 6.109, 15.14], [0.541, 6.437, 23.222], [0.961, 0.992, 20.737], [0.849, 2.33, 19.742], [5.849, 7.086, 23.938], [5.76, 8.002, 20.787], [5.239, 8.14, 19.087], [5.524, 0.537, 22.468], [9.763, 1.386, 24.38], [3.286, 4.053, 20.049], [6.297, 0.626, 20.995], [7.868, 6.231, 26.154], [2.331, 6.419, 16.783], [6.049, 8.367, 14.042], [2.414, 2.92, 17.504], [8.352, 0.117, 17.419], [0.363, 8.919, 18.254], [1.081, 5.5, 19.514], [4.892, 4.726, 22.322], [5.821, 4.058, 19.752], [8.395, 9.451, 18.885], [8.277, 9.714, 16.002], [0.617, 6.555, 14.654], [3.045, 0.267, 17.33], [9.793, 0.982, 17.436], [0.761, 8.089, 20.654], [3.423, 7.146, 14.234], [5.811, 6.778, 18.294], [7.212, 3.043, 21.832], [6.298, 4.364, 21.32], [9.827, 8.35, 19.445], [7.076, 1.22, 17.449], [4.354, 9.702, 22.301], [8.227, 5.274, 24.746], [1.119, 3.609, 25.864], [1.761, 1.514, 15.252], [8.009, 3.63, 25.886], [2.729, 1.203, 24.338], [3.501, 8.276, 19.248], [6.46, 1.208, 24.055], [2.176, 5.115, 20.727], [4.932, 3.676, 25.594], [2.907, 1.703, 16.46]]}, "structure_after_r2SCAN": {"cell_angstrom": [10.5, 10.5, 35.0], "elements": "O O Si O Si O Si O O O O Si O Si O O Si O O O O O O Si O O O O Si O O O Si Si Si O O Si O O Si O Si O O Si Si O O Si O Si Si O Si Si O O O O O O O O O O O Si O O Si Si Hf O O Hf O Hf Hf O O O O O O Hf O Hf O O O O O Hf Hf O Hf Hf O O Hf Hf O O Hf Hf Hf O O Hf O Hf O O O O O O Hf Hf O O O Hf O Hf O O O O O O O O O O O O Hf O O O Hf Hf O O O O O O O O Tc Tc O Tc O Tc O O O Tc Tc O O O O O O O Tc O O O O O O O O O O O O O Tc Tc O O Tc O O O O O O Tc O Tc", "tags": "111000110001001010101111110011110111101001001100010100001011100110110101222222112212222211212222122111211211212111222212121211211121111121121121111111111111111111111111111111111111111111111111111111", "positions_angstrom": [[7.031, 2.666, 10.236], [3.468, 5.569, 9.747], [0.586, 6.224, 10.718], [10.055, 2.446, 8.818], [4.059, 4.326, 5.868], [10.076, 6.903, 7.66], [3.42, 6.168, 11.243], [7.992, 1.359, 12.252], [9.13, 8.247, 5.781], [6.52, 6.773, 7.623], [8.006, 0.011, 5.713], [4.381, 8.838, 10.441], [5.602, 4.932, 5.802], [1.937, 6.441, 5.56], [1.175, 7.288, 9.614], [5.473, 0.71, 6.451], [6.344, 5.412, 11.753], [7.048, 4.171, 7.855], [7.266, 6.725, 12.048], [9.766, 10.467, 7.566], [8.943, 0.376, 10.006], [5.596, 8.055, 9.765], [3.585, 9.538, 9.209], [3.026, 0.563, 9.18], [4.84, 3.454, 9.174], [9.839, 6.945, 11.444], [3.003, 5.303, 5.022], [2.064, 6.485, 7.186], [8.944, 0.177, 11.605], [6.88, 4.011, 12.444], [2.076, 3.392, 9.162], [4.728, 5.615, 12.066], [3.913, 1.186, 6.295], [8.378, 7.651, 11.262], [6.393, 3.839, 9.303], [4.788, 9.924, 11.587], [1.862, 5.871, 11.73], [9.46, 9.825, 6.076], [6.508, 5.213, 10.152], [7.665, 1.368, 7.908], [1.809, 9.397, 5.818], [8.083, 7.76, 9.652], [6.841, 5.403, 6.8], [6.835, 9.361, 7.827], [8.41, 9.161, 11.895], [0.573, 3.312, 9.777], [6.793, 7.977, 8.682], [0.389, 10.054, 5.292], [3.007, 0.001, 5.585], [4.216, 0.946, 11.692], [3.948, 2.685, 5.576], [3.448, 4.205, 8.893], [1.074, 7.456, 8.021], [0.328, 6.162, 5.255], [9.141, 1.09, 8.582], [9.542, 6.713, 6.133], [2.679, 0.998, 12.306], [3.537, 4.511, 7.349], [4.001, 1.393, 10.161], [5.37, 1.892, 12.31], [0.07, 4.84, 10.022], [3.166, 1.264, 7.74], [1.465, 8.93, 7.38], [7.395, 5.383, 21.603], [3.49, 7.773, 11.242], [2.218, 7.992, 5.056], [0.008, 0.28, 12.106], [6.849, 2.465, 11.857], [8.254, 5.712, 6.02], [1.572, 0.544, 9.923], [6.946, 0.243, 6.957], [1.264, 1.083, 11.458], [10.126, 8.306, 29.921], [3.122, 1.809, 28.352], [8.371, 4.213, 30.348], [8.375, 0.398, 28.833], [10.12, 1.811, 28.349], [4.873, 0.398, 28.836], [6.32, 7.436, 26.247], [8.79, 6.299, 23.932], [3.123, 7.056, 28.336], [1.374, 9.45, 30.353], [4.885, 1.397, 22.966], [8.377, 9.455, 30.354], [10.124, 4.529, 28.533], [6.625, 8.307, 29.925], [6.623, 9.783, 28.544], [1.376, 5.644, 28.816], [7.249, 9.123, 23.357], [2.15, 3.765, 22.595], [4.871, 9.454, 30.358], [7.125, 4.276, 24.23], [10.129, 7.057, 28.333], [3.125, 3.062, 29.934], [6.624, 3.065, 29.929], [8.372, 1.769, 30.305], [3.157, 1.951, 26.133], [10.122, 3.063, 29.931], [10.126, 9.783, 28.537], [9.035, 7.713, 21.625], [10.601, 7.57, 22.953], [4.901, 4.852, 24.796], [4.875, 1.767, 30.309], [2.613, -0.265, 20.775], [3.006, 8.364, 21.674], [1.374, 0.398, 28.831], [10.149, 2.119, 26.317], [10.284, -0.284, 20.758], [1.374, 7.008, 30.292], [8.454, 9.975, 24.932], [1.374, 4.207, 30.349], [7.312, 7.216, 22.686], [4.96, 5.832, 26.642], [3.311, 3.598, 24.861], [6.624, 4.53, 28.528], [8.377, 7.014, 30.287], [6.619, 1.809, 28.349], [3.126, 4.527, 28.535], [1.686, 4.791, 24.948], [8.375, 5.647, 28.814], [6.008, 3.618, 17.34], [4.876, 4.211, 30.35], [7.898, 8.559, 26.085], [3.124, 8.305, 29.924], [10.071, 4.108, 24.677], [3.078, 7.342, 26.277], [1.37, 1.764, 30.306], [1.738, 8.641, 25.911], [6.726, 2.462, 14.983], [8.358, 0.669, 26.684], [6.626, 7.06, 28.335], [1.602, 5.826, 26.624], [1.11, 1.118, 22.722], [10.012, 8.932, 24.227], [6.137, 8.822, 18.343], [1.84, 8.782, 23.159], [4.878, 7.014, 30.287], [3.258, 6.364, 21.687], [6.559, 1.777, 26.287], [3.124, 9.782, 28.54], [2.164, 4.102, 14.377], [4.865, 0.822, 26.731], [4.874, 5.646, 28.814], [1.301, -0.335, 24.8], [3.3, 6.14, 24.629], [4.748, 8.494, 26.191], [0.732, 2.606, 11.236], [4.024, 2.083, 15.886], [3.717, 9.685, 14.762], [5.044, 4.659, 15.007], [1.333, 0.71, 26.68], [9.605, 6.522, 19.235], [5.475, 3.231, 15.802], [4.07, 8.063, 15.032], [4.08, 7.755, 16.687], [1.559, 5.631, 14.734], [0.878, 5.934, 23.486], [1.16, 0.698, 21.083], [1.137, 2.088, 20.151], [6.135, 6.648, 24.27], [6.195, 7.672, 20.926], [5.435, 7.664, 19.331], [5.855, 0.039, 22.84], [10.05, 0.882, 24.778], [3.411, 3.984, 20.123], [6.578, 0.23, 21.354], [8.161, 5.784, 26.489], [1.399, 5.761, 16.395], [5.567, 7.718, 14.378], [1.592, 2.958, 17.197], [8.283, -0.115, 17.996], [0.534, 8.613, 18.563], [0.971, 5.112, 20.494], [5.079, 4.199, 22.662], [6.004, 3.46, 20.123], [8.531, 9.026, 19.277], [8.009, 9.786, 16.453], [0.046, 5.833, 14.056], [2.416, 0.373, 17.559], [9.73, 0.735, 17.949], [0.984, 7.8, 20.974], [2.75, 7.006, 14.241], [5.564, 6.144, 18.651], [7.477, 2.622, 22.209], [6.493, 3.871, 21.658], [10.05, 8.023, 19.778], [7.066, 0.962, 18.432], [4.656, 9.22, 22.616], [8.518, 4.818, 25.07], [1.328, 3.155, 26.225], [1.338, 1.152, 15.158], [8.326, 3.208, 26.191], [2.945, 0.734, 24.65], [3.772, 8.116, 19.647], [6.799, 0.736, 24.44], [2.442, 4.779, 21.25], [5.42, 3.276, 25.931], [2.295, 1.632, 16.45]]}, "run_times": ["melt and quench of 2 cells with the learned potential PET-MAD, 64 runs (198 atoms): 2,517 to 8,341 s each on 4 vCPUs (AMD EPYC, Intel Xeon).", "r²SCAN relaxation, 91 runs (198 atoms): 390 to 1,770 s each on 16 vCPUs (AMD EPYC, Intel Xeon).", "HSE06 single point (198 atoms): 1,706 s on 16 vCPUs (AMD EPYC).", "r²SCAN relaxation, 2 runs (198 atoms): 1,779 to 1,845 s each on 16 vCPUs (AMD EPYC, Intel Xeon)."]}